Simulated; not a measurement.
{"series": "The resistance of grain boundaries in TiC (rock salt): symmetric tilt about [1-10]", "what_changes": "the tilt angle, which is 0° on (001). A member keeps its usual name, which may be another description of the same boundary.", "about": "These values are gathered from the members' own records, and the series may have further members that aren't given here. A pair of members is compared in the methods that have both. The methods disagree on it if two put it in opposite orders, each by more than any stated margin, and it's otherwise too close to tell if one is within that margin. Signs are counted likewise. A percentage is null where the mean size is within the margin. Agreement between methods doesn't show that they're right.", "quantities": [{"quantity": "the specific resistance at 300 K, in fΩ m²", "methods_and_checks": ["Landauer transmission from plane-wave DFT, in r²SCAN, PBEsol and LAK (the meta-GGA of Lebeda, Aschebrock and Kümmel), across one flat, ordered boundary that r²SCAN relaxed from potentials' proposals. The resistance leaves out the perfect crystals' ballistic one. We found no usable measurement of the resistance of a boundary or fault in such a compound. On elemental metals' clean boundaries this method missed its lab check, as in earlier studies, since real polycrystals resisted up to several times as much."], "members": [{"member": "Σ83 (119)[1-10] symmetric tilt boundary, at 17.9°", "note": "Few or none of the search's random starts led straight to this form, so a lower one may well exist.", "r²SCAN": 8.12, "PBEsol": 8.21, "LAK": 7.67}, {"member": "Σ51 (117)[1-10] symmetric tilt boundary, at 22.8°", "r²SCAN": 12.0, "PBEsol": 12.6, "LAK": 11.0}, {"member": "Σ27 (115)[1-10] symmetric tilt boundary, at 31.6°", "r²SCAN": 21.4, "PBEsol": 22.6, "LAK": 19.0}, {"member": "Σ9 (114)[1-10] symmetric tilt boundary, at 38.9°", "r²SCAN": 7.54, "PBEsol": 8.87, "LAK": 6.97}, {"member": "Σ11 (113)[1-10] symmetric tilt boundary, at 50.5°", "r²SCAN": 19.3, "PBEsol": 16.9, "LAK": 19.0}, {"member": "Σ67 (337)[1-10] symmetric tilt boundary, at 62.4°", "r²SCAN": 26.3, "PBEsol": 22.9, "LAK": 25.8}, {"member": "Σ3 (112)[1-10] symmetric tilt boundary, at 70.5°", "r²SCAN": 29.9, "PBEsol": 24.5, "LAK": 31.0}, {"member": "Σ43 (335)[1-10] symmetric tilt boundary, at 80.6°", "r²SCAN": 20.3, "PBEsol": 17.6, "LAK": 21.1}, {"member": "Σ17 (223)[1-10] symmetric tilt boundary, at 86.6°", "note": "Few or none of the search's random starts led straight to this form, so a lower one may well exist. In the transmission's longer slab r²SCAN leaves a force of 0.14 eV/Å on a relaxed atom.", "r²SCAN": 11.7, "PBEsol": 11.9, "LAK": 11.1}, {"member": "Σ3 (111)[1-10] symmetric tilt boundary, at 109.5°", "r²SCAN": 4.45, "PBEsol": 5.07, "LAK": 4.27}, {"member": "Σ11 (332)[1-10] symmetric tilt boundary, at 129.5°", "note": "In the transmission's longer slab r²SCAN leaves a force of 0.13 eV/Å on a relaxed atom.", "r²SCAN": 11.9, "PBEsol": 13.1, "LAK": 10.9}, {"member": "Σ59 (553)[1-10] symmetric tilt boundary, at 134.0°", "note": "In the transmission's longer slab r²SCAN leaves a force of 0.15 eV/Å on a relaxed atom.", "r²SCAN": 14.3, "PBEsol": 13.3, "LAK": 14.6}, {"member": "Σ19 (331)[1-10] symmetric tilt boundary, at 153.5°", "r²SCAN": 16.7, "PBEsol": 14.2, "LAK": 17.5}, {"member": "Σ51 (551)[1-10] symmetric tilt boundary, at 163.9°", "r²SCAN": 8.69, "PBEsol": 8.52, "LAK": 8.62}], "agreement": {"margin": 0.02, "all methods": {"on_each_member's_sign": {"agree": 14, "disagree": 0}, "on_each_pair's_order": {"agree": 84, "disagree": 6, "too_close_to_tell": 1}}, "PBEsol against r²SCAN": {"on_each_member's_sign": {"agree": 14, "disagree": 0}, "on_each_pair's_order": {"agree": 88, "disagree": 3}, "mean_difference": -0.881, "mean_absolute_difference_as_percent_of_the_mean_size": 10.7, "mean_absolute_difference_in_changes_between_members_as_percent_of_their_mean_size": 27.0}, "LAK against r²SCAN": {"on_each_member's_sign": {"agree": 14, "disagree": 0}, "on_each_pair's_order": {"agree": 87, "disagree": 3, "too_close_to_tell": 1}, "mean_difference": -0.291, "mean_absolute_difference_as_percent_of_the_mean_size": 4.7, "mean_absolute_difference_in_changes_between_members_as_percent_of_their_mean_size": 11.5}}}]}